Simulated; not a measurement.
{"formula": "BaPdAs", "space_group": "P-6m2", "property": "electric field gradients and quadrupole couplings", "method": {"name": "r²SCAN+rVV10", "program": "dft", "known_error": "In our tests on 74 crystals, 83 quadrupole couplings of various elements lay typically 10% from the measured ones, and within 25% four times in five, though small ones can be far off."}, "notes": ["The gradients are for atoms at rest. Vzz is the tensor's principal value of largest size. A coupling is the size of eQVzz/h, for the isotope's tabulated quadrupole moment Q (Stone, IAEA, INDC(NDS)-0833, 2021)."], "caution": "Some of these results are doubtful; see the notes after them.", "structure": {"cell": {"a": 4.339, "c": 4.744}, "sites": [["Ba", "1a", 0, 0, 0], ["Pd", "1d", "1/3", "2/3", 0.5], ["As", "1f", "2/3", "1/3", 0.5]], "relaxed_in": "r²SCAN+rVV10", "starting_structure": "a calculated one from the Materials Project"}, "values": {"sites": {"Ba": {"Vzz_1e21_V_per_m2": -8.69, "asymmetry": 0.0, "isotope": "137Ba", "quadrupole_coupling_size_MHz": 49.6, "highest_NQR_line_MHz": 24.8}, "Pd": {"Vzz_1e21_V_per_m2": null}, "As": {"Vzz_1e21_V_per_m2": -12.8, "asymmetry": 0.0, "Vzz_axis": "along c", "isotope": "75As", "quadrupole_coupling_size_MHz": 96.6, "highest_NQR_line_MHz": 48.3}}}, "ground_state": {"method": "r²SCAN+rVV10", "program": "dft", "energy_above_hull_meV_per_atom": 0, "magnetic_order": "none"}, "notes_on_the_results": {"notes": ["In 10²¹ V/m², Vzz comes out as +7.11 (asymmetry 0.00) at Pd. That isn't given as a value, since it's what is left of large parts that cancel, on which our codes have disagreed.", "By Löwdin's projections, As's p orbital along the axis of Vzz holds 1.40 electrons, and the two across it 1.19 each on average. These counts move charge from anions to cations, so they compare only between sites with like neighbours, and to about 0.03 electron. They can explain a change of tens of percent in a gradient, but no smaller one.", "At Ba, a coarser mesh of k-points may change the gradient by up to a quarter, or by 0.04 × 10²¹ V/m² where it is small."]}, "run_times": {"this_property": ["r²SCAN+rVV10 single point with electric field gradients (3 atoms, 16,224 k-points): 37 s on 16 vCPUs (Intel Xeon).", "r²SCAN+rVV10 single point with electric field gradients (3 atoms, 6,137 k-points): 33 s on 4 vCPUs (Intel Xeon).", "r²SCAN+rVV10 single point (3 atoms, 3,150 k-points): 22 s on 4 vCPUs (Intel Xeon).", "Together these used 14 vCPU-minutes."]}}